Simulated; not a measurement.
{"formula": "Ba6Zn6ZrS14", "space_group": "I4/mcm", "property": "phonon spectrum", "method": {"name": "harmonic phonons by finite displacements in r²SCAN+rVV10", "program": "The DFT code for the forces and phonopy 4.13 for the interpolation, with our own scripts for the force constants and sums", "known_error": "In our tests of r²SCAN on insulators without moments, the highest optical frequency at Γ, without any longitudinal shift, was typically 1.3% from the measured one (91 crystals) and the entropy at 298 K 1.2% (62), with nine in ten within about 6 and 4%, but one soft polar mode was 30% too low."}, "notes": ["The LO–TO splitting is from Born charges and ε∞ found by perturbation theory with r²SCAN.", "On a superlattice under 10 Å across the displacements may be off by 5% or more, since it has few of the long waves on which they rest.", "The sums over the modes are given whether or not the crystal survives to each temperature, and leave out anharmonicity and thermal expansion.", "An instability between the calculated wavevectors could be missed, as could a weak one to a uniform strain.", "The Debye temperature is that of a Debye spectrum with the same mean frequency, and can lie far from the usual one, which rests on the sound waves.", "The dispersion's lines are in the reciprocal axes of the conventional cell, and run from Γ up to the wave that doubles the primitive cell. A point with * is interpolated, which is least sure for the lowest branches, and can make a real mode imaginary. At ζ = 0 the longitudinal modes have their shift for that direction. On a superlattice under 10 Å across, a low mode with * can be off by half or more, as one was in our test of HfVGe. Only the lowest and the highest modes are listed, and … stands for the rest.", "The remaining notes are on the crystal's structure and ground state.", "The gap in r²SCAN+rVV10 is typically 20 to 30% too narrow, by our tests."], "values": {"has_imaginary_modes": false, "highest_frequency_cm-1": 451, "optical_frequencies_at_gamma_cm-1": [32, 52, 52, 53, 54, 56, 56, 57, 57, 61, 61, 62, 62, 66, 67, 67, 67, 69, 72, 72, 72, 73, 73, 74, 74, 77, 77, 78, 80, 81, 84, 86, 86, 86, 86, 86, 87, 87, 91, 93, 96, 96, 96, 98, 98, 98, 103, 106, 107, 108, 108, 108, 112, 112, 113, 116, 117, 117, 119, 119, 119, 119, 120, 123, 123, 123, 123, 126, 129, 130, 130, 134, 134, 135, 135, 136, 142, 142, 142, 143, 144, 144, 144, 145, 147, 147, 149, 149, 150, 161, 161, 166, 174, 174, 191, 192, 195, 201, 202, 202, 216, 216, 224, 224, 224, 236, 237, 245, 248, 248, 251, 251, 254, 254, 256, 256, 258, 261, 263, 267, 269, 269, 269, 270, 270, 270, 270, 273, 282, 284, 284, 286, 289, 289, 299, 303, 303, 306, 311, 311, 311, 311, 315, 315, 322, 326, 328, 328, 328, 342, 342, 342, 345, 363, 363, 367, 367, 385, 450], "dispersion_cm-1": {"(ζ, 0, 0)": {"ζ = 0": [0, 0, 0, 32, 52, 53, 53, 54, 56, 56, 57, 58, 61, 61, 62, 63, 66, 67, 67, 67, "…", 363, 363, 367, 372, 385, 450], "ζ = 1/2*": [26, 27, 35, 40, 49, 51, 51, 54, 56, 56, 57, 58, 59, 60, 61, 61, "…", 363, 363, 368, 371, 385, 450], "ζ = 1*": [38, 42, 45, 45, 47, 48, 50, 50, 57, 57, 58, 59, 59, 60, 62, 62, 62, 62, 63, 63, 69, "…", 351, 363, 363, 370, 370, 386, 451]}, "(ζ, ζ, 0)": {"ζ = 0": [0, 0, 0, 32, 52, 53, 53, 54, 56, 56, 57, 58, 61, 61, 62, 63, 66, 67, 67, 67, "…", 363, 363, 367, 372, 385, 450], "ζ = 1/4*": [15, 19, 31, 33, 47, 51, 53, 56, 56, 57, 57, 58, 60, 61, 61, "…", 363, 367, 372, 385, 450], "ζ = 1/2*": [24, 32, 36, 37, 43, 50, 53, 56, 56, 56, 59, 60, 60, 60, 63, 65, 66, "…", 363, 367, 372, 385, 450]}, "(0, 0, ζ)": {"ζ = 0": [0, 0, 0, 32, 52, 52, 53, 54, 56, 56, 57, 57, 61, 61, 62, 63, 66, 67, 67, 67, 69, 72, 72, 72, "…", 345, 363, 363, 367, 367, 416, 450], "ζ = 1/2*": [42, 42, 47, 47, 49, 49, 50, 50, 56, 57, 57, 59, 59, 60, 60, 62, 63, 64, 64, 64, 67, "…", 346, 364, 364, 367, 367, 432, 436], "ζ = 1*": [38, 42, 45, 45, 47, 48, 50, 50, 57, 57, 58, 59, 59, 60, 62, 62, 62, 62, 63, 63, 69, "…", 351, 363, 363, 370, 370, 386, 451]}}, "density_of_states": {"bin_width_cm-1": 25, "percent_of_modes": [0, 3, 13, 11, 15, 12, 4, 3, 3, 5, 10, 5, 7, 4, 2, 0, 0, 1, 0]}, "mean_frequency_cm-1": 175, "mean_frequency_by_element_cm-1": {"Ba": 80, "Zn": 155, "Zr": 164, "S": 224}, "debye_temperature_of_the_mean_frequency_K": 335, "widest_gap_cm-1": 13, "branch_groups": [{"branches": 156, "range_cm-1": [0, 351], "kinetic_energy_percent": {"S": 50, "Ba": 23, "Zn": 23}}, {"branches": 4, "range_cm-1": [363, 372], "kinetic_energy_percent": {"S": 84, "Zn": 16}}, {"branches": 2, "range_cm-1": [385, 451], "kinetic_energy_percent": {"S": 93}}], "zero_point_energy_meV_per_atom": 32.5, "vibrational_free_energy_meV_per_atom": {"50 K": 32, "100 K": 27, "200 K": 7, "298 K": -24, "600 K": -161, "1000 K": -402}, "vibrational_entropy_J_per_K_mol_atoms": {"50 K": 4.5, "100 K": 12.7, "200 K": 25.6, "298 K": 34.6, "600 K": 51.3, "1000 K": 63.9}, "isochoric_heat_capacity_J_per_K_mol_atoms": {"50 K": 8.2, "100 K": 15.5, "200 K": 21.4, "298 K": 23.2, "600 K": 24.5, "1000 K": 24.8}, "isochoric_specific_heat_at_298_K_J_per_g_K": 0.356, "mean_on_site_force_constant_N_per_m": {"Ba": 60, "Zn": 118, "Zr": 180, "S": 111}, "rms_displacement_along_one_axis_at_298_K_Å": {"Ba": 0.109, "Zn": 0.104, "Zr": 0.089, "S": 0.106}, "rms_displacement_along_one_axis_at_0_K_Å": {"Ba": 0.042, "Zn": 0.047, "Zr": 0.039, "S": 0.055}, "rms_displacement_by_axis_at_298_K_Å": {"Ba": {"c": 0.108, "perpendicular to c": 0.11}, "Zn": {"c": 0.098, "perpendicular to c": 0.107}, "Zr": {"c": 0.067, "perpendicular to c": 0.098}, "S": {"c": 0.101, "perpendicular to c": 0.109}}}, "structure": {"cell": {"a": 16.287, "c": 9.849}, "sites": [["Ba", "8h", 0.2289, 0.7289, 0], ["Ba", "16j", 0.1982, 0, 0.25], ["Zn", "8h", 0.3826, 0.8826, 0], ["Zn", "16l", 0.0891, 0.5891, 0.15], ["Zr", "4c", 0, 0, 0], ["S", "4a", 0, 0, 0.25], ["S", "4b", 0, 0.5, 0.25], ["S", "16k", 0.0157, 0.6729, 0], ["S", "16k", 0.1123, 0.1135, 0], ["S", "16l", 0.1682, 0.6682, 0.2919]], "relaxed_in": "r²SCAN+rVV10", "starting_structure": "a calculated one from the Materials Project"}, "ground_state": {"method": "r²SCAN+rVV10", "program": "dft", "energy_above_hull_meV_per_atom": 0, "magnetic_order": "none"}, "notes_on_the_results": {"notes": ["The force constants are from frozen waves at Γ alone, on a superlattice that is at least 9 Å across.", "The optical frequencies at Γ are without the shift of the longitudinal modes, which takes none above the highest.", "No wave that doubles the cell was calculated."]}, "run_times": {"this_property": ["r²SCAN+rVV10 single point, 27 runs (54 atoms, 16 k-points): 26 to 43 s each on 16 vCPUs (AMD EPYC), summing to 15 min.", "r²SCAN DFPT permittivity and Born charges with their ground state (54 atoms, 3×3×3 k-mesh, further k-points of its own for the field's response): 2.0 min on 16 vCPUs (AMD EPYC).", "phonopy, phonon spectrum and thermal properties from given force constants (54 atoms): 11 s on 4 vCPUs (AMD EPYC).", "phonopy, phonon density of states from given force constants (54 atoms): 4 s on 4 vCPUs (AMD EPYC).", "phonopy, phonon dispersion from given force constants (54 atoms): 2 s on 4 vCPUs (AMD EPYC).", "Together these used 4.6 vCPU-hours."]}}